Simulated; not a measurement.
{"material": "amorphous Si₆₀Na₂₆Ti₁₄ oxide", "family": "silicate glasses and oxynitrides", "design": {"base": "Si", "second": "Ti", "second_percent": 14, "third": "Na", "third_percent": 26, "fourth": null, "fourth_percent": 0, "nitrogen": 0}, "nominal_atomic_percent": {"Na": 9.96, "O": 61.69, "Si": 22.99, "Ti": 5.36}, "method": "One cell of this glass, which learned potentials quenched from the melt and DFT then relaxed. One cell's values scatter about the glass's. Springs kept the hot anions from pairing. So fast a quench leaves more disorder than a real glass has, and the composition may really crystallise or unmix. VASP then calculated the cells in r²SCAN+rVV10 at one k-point, without spin. A cell counts as relaxed if no force is over 0.15 eV/Å. A learned potential proposes how the ions follow a strain or a field, and directions in which it slides are pinned. That can leave one cell's modulus a fifth too high. The moduli are Voigt's averages, an upper bound. Neighbours are counted within 1.32 times the cation's usual distance to its three nearest anions, and their means are over the cations. The mean bond length averages each kind of bond's median. The formation energy is from the elements' crystals and molecules, whose runs had their own cutoff and k-meshes, with no correction. The electrons' responses are plain r²SCAN's. The spectrum is of independent electrons on a finer mesh, with the empty bands raised by HSE06's shift. Tauc's line is fitted where α is 30,000 to 200,000 per cm, and no gap is given where it ends well below the cells' lowest transitions. The index is at 633 nm, from ε∞ in a finite field, with that spectrum's dispersion.", "check_against_measurements": {"summary": "Against measurements on dense films and bulk glasses of oxides and oxynitrides, this method's mean error, and its root-mean-square error in a change, were: density 1% low and 5% (45 cases); Young's modulus 18% low and 21% (29 cases); index 1% high and 3% (34 cases); dielectric constant κ 3% low and 37% (76 cases); Tauc gap 13% low and 23% (31 cases, and 1 with no value). Over amorphous materials of all sorts, they were 1% high and 2% for 50 bond lengths, and 1% high and 13% for 53 coordination numbers. No formation energy or thermal conductivity was compared.", "properties": {"density": {"bar": "met", "least_change_taken_as_resolved": "12%"}, "Young's modulus": {"bar": "missed, with an error in a change of 21% (23% among films), against a bar of 11% and 64% for predicting no change", "least_change_taken_as_resolved": "26%"}, "refractive index": {"bar": "missed, with an error in a change of 4.1% among films, against a bar of 3.5% and 19% for predicting no change", "least_change_taken_as_resolved": "7%"}, "dielectric constant κ": {"bar": "missed, with an error in a change of 37% (45% among films), against a bar of 15% and 90% for predicting no change", "least_change_taken_as_resolved": "57%"}, "Tauc gap": {"bar": "missed, with an error in a change of 23%, against a bar of 9% and 39% for predicting no change", "least_change_taken_as_resolved": "26%"}, "mean bond length": {"bar": "missed, with an error in a change of 2.7% among films, against a bar of 2% and 22% for predicting no change", "least_change_taken_as_resolved": "4%"}, "mean coordination number": {"bar": "missed, with an error in a change of 13% (15% among films), against a bar of 10% and 69% for predicting no change", "least_change_taken_as_resolved": "17%"}}}, "atoms_in_the_cell": {"Na": 10, "O": 61, "Si": 23, "Ti": 5}, "density_g_per_cm3": 2.365, "youngs_modulus_gpa": 45.893, "mean_coordination": 4.211, "mean_bond_length_angstrom": 1.883, "formation_energy_ev_per_atom": -2.89, "static_dielectric_constant": 5.647, "refractive_index": 1.544, "tauc_gap_ev": 4.706, "bulk_modulus_gpa": 32.322, "shear_modulus_gpa": 18.163, "electronic_dielectric_constant": 2.339, "hse06_gap_between_levels_at_gamma_ev": 4.754, "failures": [], "structure_from_the_learned_potential": {"cubic_cell_side_angstrom": 11.397, "positions_angstrom": {"Na": [[3.364, 4.608, 9.488], [2.062, 1.576, 7.849], [5.602, 2.144, 8.151], [4.507, 0.517, 5.137], [4.784, 7.631, 6.019], [6.364, 3.131, 0.619], [4.647, 11.007, 1.653], [2.935, 1.302, 0.243], [1.402, 10.537, 9.934], [8.991, 5.37, 1.872]], "O": [[3.118, 7.304, 4.57], [3.431, 9.493, 8.739], [2.446, 5.288, 3.184], [3.438, 3.353, 7.617], [5.457, 9.564, 6.995], [6.249, 7.842, 9.537], [0.026, 3.695, 10.5], [2.593, 0.722, 3.611], [10.643, 6.955, 6.905], [0.505, 8.826, 0.44], [6.986, 3.856, 7.625], [2.55, 8.16, 2.033], [2.481, 5.129, 5.857], [5.033, 8.032, 2.962], [10.259, 11.066, 6.67], [3.264, 2.75, 2.227], [3.279, 9.744, 4.01], [1.162, 10.705, 5.336], [8.012, 0.479, 2.807], [8.047, 4.857, 11.335], [6.425, 7.547, 0.78], [0.953, 2.808, 3.527], [8.698, 5.939, 8.844], [3.707, 0.227, 7.149], [0.044, 6.281, 11.186], [10.482, 0.033, 4.072], [7.718, 0.202, 10.235], [2.595, 10.475, 0.58], [7.937, 10.308, 4.864], [0.59, 6.579, 4.657], [9.274, 1.437, 8.297], [5.661, 11.05, 3.582], [9.403, 6.773, 4.529], [8.813, 1.626, 5.615], [7.338, 9.271, 2.519], [1.743, 7.81, 9.799], [5.994, 9.943, 11.253], [1.039, 10.129, 2.713], [4.887, 4.854, 1.339], [8.407, 8.605, 7.538], [5.367, 1.108, 0.004], [3.941, 6.855, 8.703], [5.783, 5.211, 9.724], [4.124, 8.124, 10.951], [7.589, 11.228, 7.199], [1.186, 1.337, 9.998], [5.386, 11.276, 9.073], [6.993, 7.928, 5.309], [10.722, 8.91, 5.127], [9.94, 1.509, 10.756], [7.441, 5.304, 5.348], [7.328, 6.648, 3.047], [5.051, 4.433, 5.787], [6.041, 6.307, 7.316], [10.563, 8.203, 9.627], [7.644, 2.724, 9.929], [11.329, 4.473, 1.633], [3.212, 2.766, 4.983], [2.193, 4.747, 0.147], [0.428, 1.994, 1.065], [9.844, 2.703, 2.864]], "Si": [[5.57, 6.523, 8.839], [6.535, 7.89, 2.352], [0.567, 4.806, 0.146], [0.058, 2.069, 10.83], [4.497, 10.518, 7.933], [3.501, 8.285, 3.332], [8.943, 0.652, 6.926], [11.321, 2.959, 2.28], [7.154, 10.613, 3.46], [8.631, 1.471, 9.796], [3.549, 3.911, 6.144], [0.33, 7.762, 10.624], [6.444, 4.864, 6.555], [6.118, 0.02, 10.525], [3.302, 8.1, 9.556], [10.933, 10.489, 5.321], [2.1, 6.02, 4.566], [1.953, 10.677, 3.928], [7.781, 6.712, 4.636], [1.707, 9.442, 1.374], [2.504, 2.336, 3.592], [10.704, 7.305, 5.335], [5.741, 8.38, 10.992]], "Ti": [[9.21, 1.268, 3.865], [3.301, 4.565, 1.7], [9.509, 7.409, 8.286], [7.273, 9.532, 6.438], [7.644, 4.615, 9.707]]}}, "structure_relaxed_by_dft": {"cubic_cell_side_angstrom": 11.366, "positions_angstrom": {"Na": [[3.349, 4.617, 9.445], [2.04, 1.595, 7.786], [5.549, 2.107, 8.139], [4.513, 0.562, 5.135], [4.738, 7.587, 6.023], [6.399, 3.114, 0.701], [4.614, 11.055, 1.704], [2.956, 1.328, 0.213], [1.47, 10.539, 9.919], [9.063, 5.532, 1.791]], "O": [[3.113, 7.265, 4.558], [3.394, 9.476, 8.729], [2.452, 5.235, 3.176], [3.479, 3.337, 7.596], [5.407, 9.511, 6.982], [6.221, 7.851, 9.498], [0.012, 3.712, 10.497], [2.652, 0.719, 3.588], [10.564, 6.918, 6.873], [0.504, 8.847, 0.421], [6.957, 3.818, 7.619], [2.516, 8.143, 2.031], [2.478, 5.1, 5.847], [5.008, 7.993, 2.929], [10.184, 11.022, 6.635], [3.285, 2.747, 2.192], [3.256, 9.701, 4.029], [1.147, 10.752, 5.323], [7.945, 0.456, 2.78], [8.019, 4.84, 11.327], [6.409, 7.491, 0.755], [0.968, 2.773, 3.537], [8.605, 5.938, 8.821], [3.705, 0.254, 7.148], [0.038, 6.289, 11.209], [10.421, 0.018, 4.026], [7.7, 0.169, 10.229], [2.616, 10.468, 0.582], [7.967, 10.23, 4.84], [0.586, 6.535, 4.635], [9.201, 1.411, 8.265], [5.642, 10.932, 3.631], [9.37, 6.796, 4.471], [8.763, 1.619, 5.571], [7.339, 9.196, 2.507], [1.715, 7.768, 9.758], [5.953, 9.909, 11.274], [1.038, 10.136, 2.706], [4.935, 4.856, 1.364], [8.359, 8.594, 7.51], [5.363, 1.119, 0.031], [3.928, 6.84, 8.649], [5.754, 5.211, 9.715], [4.093, 8.076, 10.922], [7.493, 11.206, 7.136], [1.211, 1.37, 9.959], [5.371, 11.213, 9.076], [6.934, 7.886, 5.273], [10.761, 8.882, 5.106], [9.926, 1.501, 10.713], [7.47, 5.273, 5.355], [7.285, 6.577, 3.026], [5.063, 4.444, 5.744], [6.042, 6.287, 7.295], [10.496, 8.161, 9.599], [7.611, 2.697, 9.935], [11.332, 4.477, 1.663], [3.251, 2.764, 4.952], [2.217, 4.756, 0.137], [0.44, 1.997, 1.066], [9.814, 2.696, 2.845]], "Si": [[5.561, 6.517, 8.81], [6.507, 7.829, 2.329], [0.589, 4.814, 0.171], [0.068, 2.079, 10.802], [4.473, 10.486, 7.925], [3.486, 8.258, 3.323], [8.87, 0.642, 6.884], [11.303, 2.953, 2.291], [7.145, 10.529, 3.455], [8.599, 1.444, 9.78], [3.57, 3.9, 6.12], [0.31, 7.758, 10.6], [6.445, 4.845, 6.547], [6.099, 0.006, 10.527], [3.274, 8.067, 9.522], [10.891, 10.47, 5.289], [2.098, 5.983, 4.549], [1.96, 10.67, 3.924], [7.752, 6.678, 4.609], [1.706, 9.443, 1.372], [2.533, 2.334, 3.565], [10.675, 7.281, 5.303], [5.71, 8.353, 10.967]], "Ti": [[9.158, 1.26, 3.822], [3.337, 4.565, 1.686], [9.448, 7.386, 8.255], [7.215, 9.491, 6.401], [7.602, 4.584, 9.704]]}}, "run_times": ["melt and quench on the learned potential PET-MAD-S 1.6 (with VASP's single points, to correct its pressure), 6 runs (99 to 102 atoms): 5,541 to 7,692 s each on 4 vCPUs (AMD EPYC).", "r²SCAN+rVV10 relaxation in VASP, 6 runs (99 to 102 atoms): 1,081 to 4,453 s each on 16 vCPUs (AMD EPYC, Intel Xeon).", "r²SCAN response to a field in VASP, 4 runs (99 to 102 atoms): 968 to 2,199 s each on 16 vCPUs (AMD EPYC, Intel Xeon).", "r²SCAN response to a field in VASP (again, by damped steps, as the Born charges had missed their sum rule), 3 runs (99 atoms): 1,730 to 3,567 s each on 16 vCPUs (AMD EPYC, Intel Xeon).", "r²SCAN+rVV10 force constants in VASP, 4 runs (99 to 102 atoms): 911 to 1,571 s each on 16 vCPUs (AMD EPYC, Intel Xeon).", "r²SCAN+rVV10 elastic constants in VASP, 6 runs (99 to 102 atoms): 1,613 to 3,053 s each on 16 vCPUs (AMD EPYC, Intel Xeon).", "HSE06 levels in VASP, 4 runs (99 to 102 atoms): 195 to 271 s each on 16 vCPUs (AMD EPYC).", "r²SCAN optical spectrum in VASP, 4 runs (99 to 102 atoms): 402 to 1,149 s each on 16 vCPUs (AMD EPYC, Intel Xeon)."]}